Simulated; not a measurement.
{"formula": "Cs2HfCl5F", "space_group": "I4mm", "property": "relaxed structure and formation energy", "method": {"name": "r²SCAN+rVV10", "program": "dft"}, "notes": ["A learned potential took the relaxation's first steps, and DFT finished it. No distortion of lower symmetry was looked for, except any that an order of spins or orbitals brings, so the crystal may be unstable against one.", "The values with spin–orbit coupling rest on a further run, with no atom moved. All the others leave it out.", "The hull is built from a list of measured and predicted phases of these elements, in the same method. Most of those were relaxed by a learned potential and then loosely by DFT, which in a few left the potential's cell as it was.", "In our tests the cohesive energies of 22 transition metals missed by 0.4 eV per atom on average, and a compound carries its elements' errors in proportion.", "A label such as Cl1 counts that element's sites, in the structure's order.", "The formation energy is relative to bcc Cs, hcp Hf, Cl₂ molecules and F₂ molecules.", "Our list of phases has no other structure of this formula, so none was compared.", "The gap of a halide in r²SCAN+rVV10 is typically 25 to 35% too narrow, by our tests."], "values": {"formation_energy_eV_per_atom": -2.624, "energy_above_hull_meV_per_atom": 20, "cohesive_energy_eV_per_atom": 4.37, "band_gap_eV": 4.61, "gap_is_direct": false, "least_direct_gap_eV": 4.62, "density_g_per_cm3": 4.0, "volume_Å3_per_atom": 29.53, "magnetic_order": "none", "formation_energy_with_spin_orbit_eV_per_atom": -2.623, "band_gap_with_spin_orbit_eV": 4.58, "least_direct_gap_with_spin_orbit_eV": 4.58, "dimensions_of_bonding": 3, "is_polar": true, "nearest_neighbours_Å": {"Hf–F": 1.95, "Hf–Cl": 2.46, "Cs–Cl": 3.6}, "neighbours": {"Cs": "10 Cl (2 at 3.60, 4 at 3.61 and 4 at 3.62 Å) and 2 F at 3.65 Å [CsCl₁₀F₂ cuboctahedron]", "Hf": "1 F at 1.95 Å and 5 Cl (4 at 2.46 and 1 at 2.48 Å) [HfFCl₅ octahedron]", "Cl1": "1 Hf at 2.48 Å and 4 Cs at 3.60 Å", "Cl2": "1 Hf at 2.46 Å and 4 Cs (2 at 3.61 and 2 at 3.62 Å)", "F": "1 Hf at 1.95 Å and 4 Cs at 3.65 Å"}, "lowest_mixture_of_other_formulas": [{"formula": "Cs2HfCl6", "space_group": "Fm-3m", "share_of_atoms": 0.8, "formation_energy_eV_per_atom": -2.414, "structure_is_from": "the Materials Project"}, {"formula": "CsHfF5", "space_group": "Cmce", "share_of_atoms": 0.156, "formation_energy_eV_per_atom": -3.917, "structure_is_by_analogy": true}, {"formula": "CsCl", "space_group": "Pm-3m", "share_of_atoms": 0.044, "formation_energy_eV_per_atom": -2.341, "structure_is_from": "the Materials Project"}], "energy_above_that_mixture_meV_per_atom": 20}, "structure": {"cell": {"a": 7.202, "c": 10.251}, "sites": [["Cs", "4b", 0, 0.5, 0], ["Hf", "2a", 0, 0, 0.2471], ["Cl", "2a", 0, 0, 0.4895], ["Cl", "8c", 0.2415, 0.2415, 0.2489], ["F", "2a", 0, 0, 0.0572]], "relaxed_in": "r²SCAN+rVV10", "before_relaxation": {"source": "a calculated one from the Alexandria database", "space_group": "I4mm", "cell": {"a": 7.49, "c": 10.633}, "sites": [["Cs", "4b", 0, 0.5, 0], ["Hf", "2a", 0, 0, 0.2481], ["Cl", "2a", 0, 0, 0.4824], ["Cl", "8c", 0.2336, 0.2336, 0.2489], ["F", "2a", 0, 0, 0.0642]]}}, "notes_on_the_results": {"notes": ["No moments survive from a start with parallel spins.", "The band gap is indirect, from Γ to the zone-boundary point k = (0, 0, 1). The least direct gap lies at Γ. Here k is in the reciprocal axes of the conventional cell."], "on_the_method": {"known_error": "On compounds with a large volume per atom in our tests, it missed measured formation enthalpies by 0.06 eV per atom and volumes by 1.7% on average. Its competing phases and elements may have used any of our builds. Put on one zero, their energies agreed within 0.13 meV per atom in nine of ten, but about one magnetic run in fifty ended in another state."}}, "run_times": {"relaxation_and_ground_state": ["The learned potential PET-MAD, first guess at the structure, which DFT may not use (9 atoms): 14 s on 4 vCPUs (Intel Xeon).", "r²SCAN+rVV10 single point, 3 runs (9 atoms): from 6 s (3×3×3 k-mesh) to 16 s (5×5×5 k-mesh) on 4 vCPUs, summing to 35 s.", "r²SCAN+rVV10 relaxation (9 atoms, 75 k-points, 5 steps): 16 s on 4 vCPUs (AMD EPYC).", "r²SCAN+rVV10 single point with band energies, 2 runs (9 atoms, 75 k-points): 15 s (bands at 13 k-points) and 24 s (bands at 43 k-points) on 4 vCPUs (Intel Xeon).", "r²SCAN+rVV10+SOC single point with band energies (9 atoms, 3×3×3 k-mesh, bands at 9 k-points): 5 s on 16 vCPUs (AMD EPYC).", "Together these used 8.3 vCPU-minutes."]}}